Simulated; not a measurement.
{"formula": "LiEu4(CN2)3I3", "space_group": "P6_3/mmc", "property": "surface energy and band edges", "of": {"face": "(1 0 -1 0)", "terminations": ["Eu, with EuN4 at 0.92 Å beneath it as cut", "I, with 2 Eu at 0.45 Å beneath it as cut"]}, "method": {"name": "r²SCAN on a slab, with HSE06 for the band edges that are marked so", "program": "our DFT code", "known_error": "Magnets with a gap are untested, and on ten faces of other crystals ionisation energies were on average 0.8 eV too low in r²SCAN and 0.4 eV off in HSE06, and up to 1.7 and 1.1 too low."}, "notes": ["The slab was started in the crystal's magnetic order, and no other was tried at the face.", "The band edges given are the crystal's own.", "The surface stress is rough: in our test on one face of a metal, it went from 0.8 to 1.9 N/m with the mesh and the thickness.", "The moments are sizes, for each element's outermost atoms, however deep those lie. Each is within a sphere whose radius is about 0.4 of its atom's shortest bond, so a change in that bond at the face changes the value by that alone.", "The slab's two sides differ, so its energy and stress are their means, and any pair of numbers is in the order of the terminations.", "The slab's atoms weren't shaken in DFT, so any distortion that orders the orbitals at the face may have been missed. In our tests with a U on six faces whose ions have a choice of orbitals, shaking lowered two surface energies, by 12 and 23%.", "The slab is bare and stoichiometric. A learned potential (PET-OMat) chose its cut and starting positions, from which r²SCAN relaxed it, with its middle held. A reconstruction may have been missed.", "The remaining notes are on the crystal's structure and ground state.", "r²SCAN can make the volume of a compound of divalent Eu 5% too small.", "r²SCAN puts europium's filled 4f states too high, so the real gap may be much wider than r²SCAN's.", "The ground state's band edges weren't searched for again with spin–orbit coupling, so its gap with that may be too wide. The ground state's two gaps alone don't show whether spin–orbit coupling has inverted the bands.", "With spin–orbit coupling a gap in r²SCAN is usually too narrow, unless the bands are inverted, so it needn't be nearer the real one than the gap without.", "r²SCAN can choose the wrong magnetic order, or give one to a crystal that really has none."], "caution": "Some of these results are doubtful; see the notes after them.", "values": {"mean_surface_energy_J_per_m2": 0.59, "ionisation_energy_eV": [2.02, 2.0], "electron_affinity_eV": [1.55, 1.53], "ionisation_energy_hse06_eV": [1.85, 3.13], "electron_affinity_hse06_eV": [-0.38, 0.9], "work_function_eV": [2.05, 2.03], "mean_tensile_surface_stress_averaged_over_directions_N_per_m": -0.2, "outer_atoms_move_out_from_slab_middle_A": [{"Eu": -0.38}, {"I": 0.09}], "moment_within_spheres_of_topmost_atoms_μB": [{"Eu": 6.7}, {"Eu": 6.76}], "their_moment_within_spheres_in_the_crystal_μB": [{"Eu": 6.76}, {"Eu": 6.77}]}, "structure": {"cell": {"a": 10.698, "c": 6.769}, "sites": [["Li", "2a", 0, 0, 0], ["Eu", "2c", "1/3", "2/3", 0.25], ["Eu", "6h", 0.7868, 0.5736, 0.25], ["C", "6g", 0.5, 0, 0], ["N", "12k", 0.4342, 0.8684, 0.5241], ["I", "6h", 0.1309, 0.2618, 0.25]], "relaxed_in": "r²SCAN", "starting_structure": "a measured one from the Crystallography Open Database", "slab": {"atoms": 102, "thickness_A": 27.8, "surface_cell": {"a": 6.77, "b": 10.7, "gamma": 90.0}}}, "ground_state": {"method": "r²SCAN", "program": "our DFT code", "energy_above_hull_meV_per_atom": 0, "magnetic_order": "ferromagnetic"}, "notes_on_the_results": {"notes": ["Those differ slightly, which adds to the error of any difference between the runs, and can by itself fail a check.", "The slab has next to no gap. That may be because its faces have states of their own or charge passes between them, but also because its d or f electrons have filled other orbitals than in the crystal, so all its values are doubtful.", "The band edges in HSE06 rest on its gap for the crystal, of 2.23 eV. With divalent europium this gap depends on the code: VASP's is usually about 0.3 eV narrower than our DFT code's.", "HSE06 was run on a mesh that is coarse for a slab with no gap, so its band edges are less sure.", "HSE06 changes the step in potential across the face by 1.6 eV, far more than usual, so its band edges are less sure.", "The cut breaks 8.3 Eu–N (2.57 to 2.63 Å) and 5.5 Eu–I (3.45 to 3.71 Å) bonds per nm², besides 4.1 Eu–I (3.75 Å) contacts, for the two new faces together.", "The values leave out spin–orbit coupling, which takes the crystal's gap from 0.47 to 0.27 eV, and can move both band edges. If it inverts the bands, the real face may have states that cross the gap."]}, "run_times": {"this_property": ["The learned potential PET-OMat, first guess at the structure, which DFT may not use (34 atoms): 7 s on 4 vCPUs (AMD EPYC).", "The learned potential PET-OMat, screening and relaxations of candidate slabs, 7 runs: from 13 s (at most 96 atoms) to 11 min (at most 200 atoms, 7 faces) on 16 vCPUs, summing to 28 min.", "Our DFT code, r²SCAN single point, 20 runs (spin-polarised): from 33 s (34 atoms, 81 k-points) to 14 min (68 atoms, 48 k-points, cell with vacuum) on 16 vCPUs, summing to 1.8 h.", "Our DFT code, r²SCAN single point, 9 runs (spin-polarised, cell with vacuum): from 12 min (102 atoms, 25 k-points) to 44 min (170 atoms, 25 k-points) on 32 vCPUs, summing to 3.8 h.", "Our DFT code, r²SCAN single point, with its SCF unconverged (102 atoms, 15 k-points, spin-polarised, cell with vacuum): 2.1 h on 16 vCPUs (AMD EPYC).", "Our DFT code, r²SCAN single point (102 atoms, 15 k-points, spin-polarised, cell with vacuum): 6.8 h on 32 vCPUs (Intel Xeon).", "Our DFT code, r²SCAN relaxation in a fixed cell, 7 runs (spin-polarised, cell with vacuum): from 3.5 min (68 atoms, 12 k-points, 6 steps) to 14 min (102 atoms, 9 k-points, 5 steps) on 16 vCPUs, summing to 64 min.", "Our DFT code, r²SCAN relaxation in a fixed cell, 4 runs (spin-polarised, cell with vacuum): from 7.5 min (204 atoms, 4 k-points, 7 steps) to 37 min (170 atoms, 9 k-points, 6 steps) on 32 vCPUs, summing to 75 min.", "Our DFT code, r²SCAN single point with band energies, 2 runs (spin-polarised): 28 s (34 atoms, 45 k-points, bands at 1 k-point) and 9.6 min (102 atoms, 48 k-points, bands at 14 k-points, cell with vacuum) on 16 vCPUs (AMD EPYC).", "Our DFT code, r²SCAN single point with band energies (34 atoms, 12 k-points, bands at 1 k-point, spin-polarised): 32 s on 4 vCPUs (Intel Xeon).", "Our DFT code, r²SCAN single point with band energies, 2 runs (spin-polarised, cell with vacuum): 28 min (204 atoms, 6 k-points, bands at 9 k-points) and 77 min (170 atoms, 25 k-points, bands at 14 k-points) on 32 vCPUs.", "Our DFT code, HSE06 single point, 2 runs (spin-polarised): 51 s (34 atoms, 12 k-points) and 10 min (68 atoms, 6 k-points, cell with vacuum) on 16 vCPUs (AMD EPYC).", "Our DFT code, HSE06 single point (102 atoms, 4 k-points, spin-polarised, cell with vacuum): 21 min on 32 vCPUs (Intel Xeon).", "Our DFT code, HSE06 single point, with its SCF unconverged, 2 runs (102 atoms, 4 k-points, spin-polarised, cell with vacuum): 2.1 to 3.8 h each on 32 vCPUs.", "Together these used 731 vCPU-hours.", "These runs were for 6 cuts of its faces together."]}}